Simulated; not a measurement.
{"formula": "Cs2RbAgCl5", "space_group": "Cmc2_1", "property": "Bader charges", "method": {"name": "r²SCAN+rVV10, with Bader's analysis of the density", "program": "our DFT code", "known_error": "In our tests on over 100 crystals, our DFT code's and VASP's mean charges of an element differed by 0.01 e in the median, and by about 0.3 e at most, in perchlorates, where our DFT code's match a calculation with all the electrons."}, "notes": ["Sites are numbered by element in the order of the structure's list, and are given only where an element's atoms differ by 0.05 e or more.", "A Bader charge is not an oxidation state: in a salt it's usually smaller, and in an alloy it also counts how the atoms share the space.", "Our own script averages the atoms' charges, and gives any maximum of the density on a bond between two like atoms of a non-metal or metalloid to those atoms.", "Electrons between the atoms, as in an electride, count as an atom's unless the density has a maximum there."], "caution": "The crystal's structure or ground state is in some doubt; see the notes after the results.", "structure": {"cell": {"a": 4.92, "b": 20.825, "c": 11.403}, "sites": [["Cs", "4a", 0, 0.0998, 0], ["Cs", "4a", 0, 0.2277, 0.2996], ["Rb", "4a", 0, 0.1148, 0.5713], ["Ag", "4a", 0, 0.508, 0.2607], ["Cl", "4a", 0, -0.01, 0.7631], ["Cl", "4a", 0, 0.2704, 0.0114], ["Cl", "4a", 0, 0.3889, 0.2794], ["Cl", "4a", 0, 0.3764, 0.7168], ["Cl", "4a", 0, 0.4819, 1.0071]], "relaxed_in": "r²SCAN+rVV10", "starting_structure": "a calculated one from the Alexandria database"}, "values": {"mean_charges_e": {"Cs": 0.86, "Rb": 0.87, "Ag": 0.83, "Cl": -0.68}, "charges_of_unlike_sites_e": {"Cl1": -0.53, "Cl2": -0.85, "Cl3": -0.67, "Cl4": -0.64, "Cl5": -0.72}, "mean_basin_volumes_Å3": {"Cs": 37.3, "Rb": 28.8, "Ag": 16.4, "Cl": 32.7}}, "ground_state": {"method": "r²SCAN+rVV10", "program": "our DFT code", "energy_above_hull_meV_per_atom": 63, "magnetic_order": "none"}, "notes_on_the_results": {"notes": ["The basins leave out 3% of the cell, where the density is under 0.001 electrons per bohr³.", "The remaining notes are on the crystal's structure and ground state.", "The crystal's relaxation moved far from the starting structure.", "By the formula's charges, there are holes on its Ag or its anions, which r²SCAN+rVV10 may spread too far. So the real crystal may have moments or a gap, as most other salts with such holes do in our calculations."]}, "run_times": {"this_property": ["Our DFT code, r²SCAN+rVV10 single point with Bader charges (18 atoms, 192 k-points): 60 s on 16 vCPUs (Intel Xeon)."]}}